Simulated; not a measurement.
{"series": "Ions by the loss of NH2 from AlClₙ(NH2), in the gas", "what_changes": "the number of Cl ligands, n", "about": "These values are gathered from the members' own records, and the series may have further members that aren't given here. A pair of members is compared in the methods that have both. The methods disagree on it if two put it in opposite orders, each by more than any stated margin, and it's otherwise too close to tell if one is within that margin. Signs are counted likewise. A percentage is null where the mean size is within the margin. Agreement between methods doesn't show that they're right.", "quantities": [{"quantity": "the threshold at 0 K of dissociative attachment, with the electron on what is lost, in eV", "methods_and_checks": ["A threshold is the least energy that an electron has to bring for the parts at rest, with no barrier or resonance calculated, and a negative one means that the step gives out energy. Single points in PySCF, in a triple-zeta basis with diffuse functions (quadruple zeta for CCSD(T)), on ωB97X-D3(BJ) structures, with a shared spin–orbit shift and, unless the value is vertical, zero-point energy. A member may never have been made. Each ion has the lowest form that any start reached. Other isomers weren't searched for, and may lie lower. Thresholds of attachment aren't checked against measurements."], "members": [{"member": "e⁻ + Al(NH2) → Al + NH2⁻", "ωB97M-V": 3.77, "PBE0-D3(BJ)": 3.67, "r²SCAN-D4": 3.64, "B2GP-PLYP-D3(BJ)": 3.68, "CCSD(T)": 3.64}, {"member": "e⁻ + AlCl(NH2) → AlCl + NH2⁻", "ωB97M-V": 1.63, "PBE0-D3(BJ)": 1.98, "r²SCAN-D4": 2.12, "B2GP-PLYP-D3(BJ)": 1.85, "CCSD(T)": 1.74}, {"member": "e⁻ + AlCl2(NH2) → AlCl2 + NH2⁻", "ωB97M-V": 3.97, "PBE0-D3(BJ)": 3.83, "r²SCAN-D4": 3.79, "B2GP-PLYP-D3(BJ)": 3.89, "CCSD(T)": 3.88}], "agreement": {"margin": 0.05, "all methods": {"on_each_member's_sign": {"agree": 3, "disagree": 0}, "on_each_pair's_order": {"agree": 3, "disagree": 0}}, "PBE0-D3(BJ) against ωB97M-V": {"on_each_member's_sign": {"agree": 3, "disagree": 0}, "on_each_pair's_order": {"agree": 3, "disagree": 0}, "mean_difference": 0.0367, "mean_absolute_difference_as_percent_of_the_mean_size": 6.3, "mean_absolute_difference_in_changes_between_members_as_percent_of_their_mean_size": 20.9}, "r²SCAN-D4 against ωB97M-V": {"on_each_member's_sign": {"agree": 3, "disagree": 0}, "on_each_pair's_order": {"agree": 3, "disagree": 0}, "mean_difference": 0.06, "mean_absolute_difference_as_percent_of_the_mean_size": 8.5, "mean_absolute_difference_in_changes_between_members_as_percent_of_their_mean_size": 28.6}, "B2GP-PLYP-D3(BJ) against ωB97M-V": {"on_each_member's_sign": {"agree": 3, "disagree": 0}, "on_each_pair's_order": {"agree": 3, "disagree": 0}, "mean_difference": 0.0167, "mean_absolute_difference_as_percent_of_the_mean_size": 4.2, "mean_absolute_difference_in_changes_between_members_as_percent_of_their_mean_size": 13.2}, "CCSD(T) against ωB97M-V": {"on_each_member's_sign": {"agree": 3, "disagree": 0}, "on_each_pair's_order": {"agree": 3, "disagree": 0}, "mean_difference": -0.0367, "mean_absolute_difference_as_percent_of_the_mean_size": 3.5, "mean_absolute_difference_in_changes_between_members_as_percent_of_their_mean_size": 10.3}}}, {"quantity": "the threshold at 0 K of dissociative ionisation, in eV", "methods_and_checks": ["A threshold is the least energy that an electron has to bring for the parts at rest, with no barrier or resonance calculated, and a negative one means that the step gives out energy. Single points in PySCF, in a triple-zeta basis with diffuse functions (quadruple zeta for CCSD(T)), on ωB97X-D3(BJ) structures, with a shared spin–orbit shift and, unless the value is vertical, zero-point energy. A member may never have been made. Each ion has the lowest form that any start reached. Other isomers weren't searched for, and may lie lower. The check that follows covers only the members that are marked as within it. On 16 measured thresholds of dissociative ionisation (of halomethanes, three hydrides and three carbonyls), ωB97M-V is off by a mean of 0.25 eV (2.1%), which passes the limit of 3% that was set beforehand, as do its trends."], "members": [{"member": "e⁻ + Al(NH2) → Al⁺ + NH2 + 2 e⁻", "ωB97M-V": 10.09, "PBE0-D3(BJ)": 10.29, "r²SCAN-D4": 10.33, "B2GP-PLYP-D3(BJ)": 10.21, "CCSD(T)": 10.33}, {"member": "e⁻ + AlCl(NH2) → AlCl⁺ + NH2 + 2 e⁻", "ωB97M-V": 11.58, "PBE0-D3(BJ)": 11.65, "r²SCAN-D4": 11.62, "B2GP-PLYP-D3(BJ)": 11.63, "CCSD(T)": 11.71}, {"member": "e⁻ + AlCl2(NH2) → AlCl2⁺ + NH2 + 2 e⁻", "ωB97M-V": 12.37, "PBE0-D3(BJ)": 12.31, "r²SCAN-D4": 12.28, "B2GP-PLYP-D3(BJ)": 12.35, "CCSD(T)": 12.43}], "agreement": {"margin": 0.05, "all methods": {"on_each_member's_sign": {"agree": 3, "disagree": 0}, "on_each_pair's_order": {"agree": 3, "disagree": 0}}, "PBE0-D3(BJ) against ωB97M-V": {"on_each_member's_sign": {"agree": 3, "disagree": 0}, "on_each_pair's_order": {"agree": 3, "disagree": 0}, "mean_difference": 0.07, "mean_absolute_difference_as_percent_of_the_mean_size": 1.0, "mean_absolute_difference_in_changes_between_members_as_percent_of_their_mean_size": 11.4}, "r²SCAN-D4 against ωB97M-V": {"on_each_member's_sign": {"agree": 3, "disagree": 0}, "on_each_pair's_order": {"agree": 3, "disagree": 0}, "mean_difference": 0.0633, "mean_absolute_difference_as_percent_of_the_mean_size": 1.1, "mean_absolute_difference_in_changes_between_members_as_percent_of_their_mean_size": 14.5}, "B2GP-PLYP-D3(BJ) against ωB97M-V": {"on_each_member's_sign": {"agree": 3, "disagree": 0}, "on_each_pair's_order": {"agree": 3, "disagree": 0}, "mean_difference": 0.05, "mean_absolute_difference_as_percent_of_the_mean_size": 0.6, "mean_absolute_difference_in_changes_between_members_as_percent_of_their_mean_size": 6.1}, "CCSD(T) against ωB97M-V": {"on_each_member's_sign": {"agree": 3, "disagree": 0}, "on_each_pair's_order": {"agree": 3, "disagree": 0}, "mean_difference": 0.143, "mean_absolute_difference_as_percent_of_the_mean_size": 1.3, "mean_absolute_difference_in_changes_between_members_as_percent_of_their_mean_size": 7.9}}}, {"quantity": "the threshold at 0 K of dissociative attachment, with the electron on what remains, in eV", "methods_and_checks": ["A threshold is the least energy that an electron has to bring for the parts at rest, with no barrier or resonance calculated, and a negative one means that the step gives out energy. Single points in PySCF, in a triple-zeta basis with diffuse functions (quadruple zeta for CCSD(T)), on ωB97X-D3(BJ) structures, with a shared spin–orbit shift and, unless the value is vertical, zero-point energy. A member may never have been made. Each ion has the lowest form that any start reached. Other isomers weren't searched for, and may lie lower. Thresholds of attachment aren't checked against measurements."], "members": [{"member": "e⁻ + Al(NH2) → Al⁻ + NH2", "ωB97M-V": 4.12, "PBE0-D3(BJ)": 3.7, "r²SCAN-D4": 3.58, "B2GP-PLYP-D3(BJ)": 4.02, "CCSD(T)": 3.93}, {"member": "e⁻ + AlCl(NH2) → AlCl⁻ + NH2", "ωB97M-V": 2.29, "PBE0-D3(BJ)": 2.25, "r²SCAN-D4": 2.33, "B2GP-PLYP-D3(BJ)": 2.4, "CCSD(T)": 2.32}, {"member": "e⁻ + AlCl2(NH2) → AlCl2⁻ + NH2", "ωB97M-V": 2.21, "PBE0-D3(BJ)": 2.14, "r²SCAN-D4": 2.24, "B2GP-PLYP-D3(BJ)": 2.29, "CCSD(T)": 2.26}], "agreement": {"margin": 0.05, "all methods": {"on_each_member's_sign": {"agree": 3, "disagree": 0}, "on_each_pair's_order": {"agree": 3, "disagree": 0}}, "PBE0-D3(BJ) against ωB97M-V": {"on_each_member's_sign": {"agree": 3, "disagree": 0}, "on_each_pair's_order": {"agree": 3, "disagree": 0}, "mean_difference": -0.177, "mean_absolute_difference_as_percent_of_the_mean_size": 6.1, "mean_absolute_difference_in_changes_between_members_as_percent_of_their_mean_size": 19.9}, "r²SCAN-D4 against ωB97M-V": {"on_each_member's_sign": {"agree": 3, "disagree": 0}, "on_each_pair's_order": {"agree": 3, "disagree": 0}, "mean_difference": -0.157, "mean_absolute_difference_as_percent_of_the_mean_size": 7.1, "mean_absolute_difference_in_changes_between_members_as_percent_of_their_mean_size": 30.4}, "B2GP-PLYP-D3(BJ) against ωB97M-V": {"on_each_member's_sign": {"agree": 3, "disagree": 0}, "on_each_pair's_order": {"agree": 3, "disagree": 0}, "mean_difference": 0.03, "mean_absolute_difference_as_percent_of_the_mean_size": 3.4, "mean_absolute_difference_in_changes_between_members_as_percent_of_their_mean_size": 11.0}, "CCSD(T) against ωB97M-V": {"on_each_member's_sign": {"agree": 3, "disagree": 0}, "on_each_pair's_order": {"agree": 3, "disagree": 0}, "mean_difference": -0.0367, "mean_absolute_difference_as_percent_of_the_mean_size": 3.1, "mean_absolute_difference_in_changes_between_members_as_percent_of_their_mean_size": 12.6}}}]}